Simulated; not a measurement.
{"formula": "Ba3AuIn", "space_group": "Fmmm", "property": "electric field gradients and quadrupole couplings", "method": {"name": "r²SCAN", "program": "dft", "known_error": "These runs use's own PAW data, which differ from the ground state's."}, "notes": ["The gradients are for atoms at rest. Vzz is the tensor's principal value of largest size. A coupling is the size of eQVzz/h, for the isotope's tabulated quadrupole moment Q (Stone, IAEA, INDC(NDS)-0833, 2021). A site's number counts its element's sites in the structure's order.", "Spin–orbit coupling is left out, which can move the gradients at and beside Au and In. In our tests it moved some heavy elements' by next to nothing, and Bi's in Bi₂Se₃ by over half."], "caution": "Some of these results are doubtful; see the notes after them.", "structure": {"cell": {"a": 7.829, "b": 10.585, "c": 18.475}, "sites": [["Ba", "8i", 0, 0, 0.2058], ["Ba", "16m", 0, 0.1997, 0.4019], ["Au", "8f", 0.25, 0.25, 0.25], ["In", "8g", 0.1854, 0, 0]], "relaxed_in": "r²SCAN", "starting_structure": "a calculated one from the Alexandria database"}, "values": {"sites": {"Ba1": {"Vzz_1e21_V_per_m2": -6.87, "asymmetry": 0.64, "isotope": "137Ba", "quadrupole_coupling_size_MHz": 39.2, "highest_NQR_line_MHz": 20.9}, "Ba2": {"Vzz_1e21_V_per_m2": -4.42, "asymmetry": 0.26, "isotope": "137Ba", "quadrupole_coupling_size_MHz": 25.3, "highest_NQR_line_MHz": 12.8}, "Au": {"Vzz_1e21_V_per_m2": -4.07, "asymmetry": 1.0, "isotope": "197Au", "quadrupole_coupling_size_MHz": 53.8, "highest_NQR_line_MHz": 31.0}, "In": {"Vzz_1e21_V_per_m2": -4.58, "asymmetry": 0.86, "isotope": "115In", "quadrupole_coupling_size_MHz": 85.4, "highest_NQR_line_MHz": 13.4}}}, "ground_state": {"method": "r²SCAN", "program": "dft", "energy_above_hull_meV_per_atom": 7, "magnetic_order": "none"}, "notes_on_the_results": {"notes": ["By Löwdin's projections in the DFT code, Au's d orbitals hold 9.70 electrons, and dxy + dx²−y² − (dxz + dyz)/2 − dz² is 0.00, with z along the axis of Vzz. These counts move charge from anions to cations, so they compare only between sites with like neighbours, and to about 0.03 electron. A positive imbalance makes Vzz more positive, but uneven p orbitals, which aren't counted, often outweigh it.", "The gradient at Au is less sure than the known error says. Those of linear gold(I) were 11 to 38% too small, and those of square-planar gold(III) up to 1.9 mm/s off, most of all where the measured one is near zero.", "At Ba1, Ba2 and In, a coarser mesh of k-points may change the gradient by up to a quarter, or by 0.04 × 10²¹ V/m² where it is small.", "Where the asymmetry is near 1, Vzz's sign and axis say little."]}, "run_times": {"this_property": ["r²SCAN single point with electric field gradients (10 atoms, 1,152 k-points): 3.0 min on 4 vCPUs (Intel Xeon).", "r²SCAN single point with electric field gradients on a coarser k-mesh as a check (10 atoms, 504 k-points): 86 s on 4 vCPUs (Intel Xeon).", "r²SCAN single point (10 atoms, 240 k-points): 39 s on 4 vCPUs (AMD EPYC).", "Together these used 20 vCPU-minutes."]}}